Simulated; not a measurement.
{"formula": "Au4GeBi5", "space_group": "C2/m", "property": "electric field gradients and quadrupole couplings", "method": {"name": "r²SCAN+rVV10", "program": "dft", "known_error": "These runs use's own PAW data, which differ from the ground state's."}, "notes": ["Spin–orbit coupling is left out, which can move the gradients at and beside Au and Bi. In our tests it moved some heavy elements' by next to nothing, and Bi's in Bi₂Se₃ by over half."], "caution": "Some of these results are doubtful; see the notes after them.", "structure": {"cell": {"a": 16.565, "b": 4.181, "c": 7.355, "beta": 89.19}, "sites": [["Au", "4i", 0.1556, 0, 0.8992], ["Au", "4i", 0.4875, 0, 0.2166], ["Ge", "2a", 0, 0, 0], ["Bi", "2c", 0, 0, 0.5], ["Bi", "4i", 0.3273, 0, 0.3771], ["Bi", "4i", 0.3349, 0, 0.8307]], "relaxed_in": "r²SCAN+rVV10", "starting_structure": "a calculated one from the Alexandria database"}, "values": {"sites": {"Au1": {"Vzz_1e21_V_per_m2": 9.75, "asymmetry": 0.47, "isotope": "197Au", "quadrupole_coupling_size_MHz": 129, "highest_NQR_line_MHz": 66.8}, "Au2": {"Vzz_1e21_V_per_m2": 9.71, "asymmetry": 0.14, "isotope": "197Au", "quadrupole_coupling_size_MHz": 128, "highest_NQR_line_MHz": 64.4}, "Ge": {"Vzz_1e21_V_per_m2": 8.96, "asymmetry": 0.12, "isotope": "73Ge", "quadrupole_coupling_size_MHz": 42.5, "highest_NQR_line_MHz": 7.07}, "Bi1": {"Vzz_1e21_V_per_m2": -26.6, "asymmetry": 0.92, "Vzz_axis": "at 72° to its shortest bond (to Au)", "isotope": "209Bi", "quadrupole_coupling_size_MHz": 272, "highest_NQR_line_MHz": 42.1}, "Bi2": {"Vzz_1e21_V_per_m2": 7.35, "asymmetry": 0.86, "Vzz_axis": "at 60° to its shortest bond (to Au)", "isotope": "209Bi", "quadrupole_coupling_size_MHz": 75.0, "highest_NQR_line_MHz": 11.7}, "Bi3": {"Vzz_1e21_V_per_m2": 15.6, "asymmetry": 0.12, "Vzz_axis": "at 77° to its shortest bond (to Au)", "isotope": "209Bi", "quadrupole_coupling_size_MHz": 159, "highest_NQR_line_MHz": 26.5}}}, "ground_state": {"method": "r²SCAN+rVV10", "program": "dft", "energy_above_hull_meV_per_atom": 107, "magnetic_order": "none"}, "notes_on_the_results": {"notes": ["The gradients are for atoms at rest. Vzz is the tensor's principal value of largest size. A coupling is the size of eQVzz/h, for the isotope's tabulated quadrupole moment Q (Stone, IAEA, INDC(NDS)-0833, 2021, and for Bi arXiv:2503.19488). A site's number counts its element's sites in the structure's order.", "At Bi2, a coarser mesh of k-points changes the gradient by 12%.", "By Löwdin's projections in the DFT code, Bi1's p orbital along the axis of Vzz holds 1.10 electrons, and the two across it 1.00 each on average; Bi2's p orbital along the axis of Vzz holds 1.04 electrons, and the two across it 1.10 each on average; Bi3's p orbital along the axis of Vzz holds 1.00 electrons, and the two across it 1.06 each on average. These counts move charge from anions to cations, so they compare only between sites with like neighbours, and to about 0.03 electron. In our tests an imbalance of under 0.2 electron followed the gradient poorly.", "The gradient at Au1 and Au2 is less sure than the known error says. Those of linear gold(I) were 11 to 38% too small, and those of square-planar gold(III) up to 1.9 mm/s off, most of all where the measured one is near zero.", "At Au1, Au2 and Ge, a coarser mesh of k-points may change the gradient by up to a quarter, or by 0.04 × 10²¹ V/m² where it is small.", "Where the asymmetry is near 1, Vzz's sign and axis say little."]}, "run_times": {"this_property": ["r²SCAN+rVV10 single point with electric field gradients (10 atoms, 1,620 k-points): 2.1 min on 16 vCPUs (Intel Xeon).", "r²SCAN+rVV10 single point with electric field gradients on a coarser k-mesh as a check (10 atoms, 756 k-points): 3.0 min on 4 vCPUs (Intel Xeon).", "r²SCAN+rVV10 single point (10 atoms, 360 k-points): 21 s on 16 vCPUs (Intel Xeon).", "Together these used 52 vCPU-minutes."]}}